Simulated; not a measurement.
{"formula": "Sc5Ga3", "space_group": "P6_3/mcm", "property": "Bader charges", "method": {"name": "r²SCAN, with Bader's analysis of the density", "program": "our DFT code", "known_error": "In our tests on over 100 crystals, our DFT code's and VASP's mean charges of an element differed by 0.01 e in the median, and by about 0.3 e at most, in perchlorates, where our DFT code's match a calculation with all the electrons."}, "notes": ["Sites are numbered by element in the order of the structure's list, and are given only where an element's atoms differ by 0.05 e or more.", "A Bader charge is not an oxidation state: in a salt it's usually smaller, and in an alloy it also counts how the atoms share the space.", "Our own script averages the atoms' charges, and gives any maximum of the density on a bond between two like atoms of a non-metal or metalloid to those atoms.", "Electrons between the atoms, as in an electride, count as an atom's unless the density has a maximum there.", "The remaining notes are on the crystal's structure and ground state.", "A real form can lie above another if it is made at high pressure or temperature. DFT can also misrank two forms, as r²SCAN puts rutile above anatase, and hcp Co above bcc."], "caution": "The crystal's structure or ground state is in some doubt; see the notes after the results.", "structure": {"cell": {"a": 8.079, "c": 5.944}, "sites": [["Sc", "4d", "1/3", "2/3", 0], ["Sc", "6g", 0.2449, 0, 0.25], ["Ga", "6g", 0.6028, 0, 0.25]], "relaxed_in": "r²SCAN", "starting_structure": "a calculated one from the Materials Project"}, "values": {"mean_charges_e": {"Sc": 1.37, "Ga": -2.28}, "charges_of_unlike_sites_e": {"Sc1": 1.41, "Sc2": 1.33}, "mean_basin_volumes_Å3": {"Sc": 13.9, "Ga": 32.9}}, "ground_state": {"method": "r²SCAN", "program": "our DFT code", "energy_above_hull_meV_per_atom": 19, "magnetic_order": "none"}, "notes_on_the_results": {"notes": ["The remaining notes are on the crystal's structure and ground state.", "Another structure of this formula, one from the Materials Project in space group C2/m, lies 10 meV per atom below the crystal."]}, "run_times": {"this_property": ["Our DFT code, r²SCAN single point with Bader charges (16 atoms, 324 k-points): 43 s on 4 vCPUs (AMD EPYC)."]}}